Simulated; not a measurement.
{"formula": "MoSeS", "space_group": "R3m", "property": "point defect", "of": {"defect": "interstitial H"}, "method": {"name": "DD-RSH-CAM supercell at one k-point, with the atoms held where r²SCAN+rVV10 left them after a search in PBEsol, and corrected for its size", "program": "VASP 6.6.1, with our DFT code for the band gap and the permittivities, and pydefect 0.10.1 for the correction", "known_error": "This sort of defect wasn't checked systematically, but donors' levels deeper than 0.1 eV were 0.4 eV from measured ones on average, and anion vacancies' 0.2 eV."}, "notes": ["Charges from +1 to −1 were calculated, in a supercell of 48 atoms whose images lie 9.8 Å apart. There, at one mean-value k-point, away from Γ, VASP relaxed twelve defect structures with PBEsol, and then, with r²SCAN+rVV10, the best at each charge that the defect held. A relaxation stops, often at its first step in the second functional, once it is predicted to gain under 4 meV more in the first or 8 meV in the second, and that gain is counted. One that runs out of steps may have up to 50 meV left. The size correction (after Kumagai and Oba) uses a static permittivity of 6.6 to 16.0 by axis.", "VASP then ran DD-RSH-CAM on three of the defect's structures and on the perfect cell, with the atoms held. Those are the states that were stable in r²SCAN or might become so, and the hybrid hasn't tested any other charge. The valence-band top is the perfect cell's highest level, moved by r²SCAN's step from its k-point to the true top, and the gap of 1.3 eV is DD-RSH-CAM's by our DFT code. DD-RSH-CAM's share of exact exchange falls from 100% at short range to 8% at long range, which is the inverse of the crystal's electronic permittivity, and is half way between at 0.4 Å. Where a band edge is made of d levels whose shell isn't full, DD-RSH-CAM's gap can be far too wide: by 1 to 3 eV in the monoxides from MnO to NiO (Liu et al., 2020, J. Phys.: Condens. Matter 32, 015502). In our tests it is 0.7 eV too wide in TiO₂, whose shell is empty, and in LiCoO₂, whose cobalt has no moment, it is 6.5 eV where HSE06 gives 4.2.", "Only its likeliest places were calculated, so a lower one may have been missed. Only the nearest neighbours are listed, so longer bonds may be left out."], "caution": "Some of these results are doubtful; see the notes after them.", "values": {"host_band_gap_eV": 1.35, "stable_charges": [1, 0, -1], "transition_levels": [{"charges": "+1/0", "above_valence_band_eV": 1.03, "below_conduction_band_eV": 0.31}, {"charges": "0/-1", "above_valence_band_eV": 1.16, "below_conduction_band_eV": 0.19}]}, "structure": {"cell": {"a": 3.241, "c": 19.07}, "sites": [["Mo", "3a", 0, 0, 0], ["Se", "3a", 0, 0, 0.2447], ["S", "3a", 0, 0, 0.4131]], "relaxed_in": "r²SCAN+rVV10", "starting_structure": "a calculated one from the Open Quantum Materials Database"}, "ground_state": {"method": "r²SCAN+rVV10", "program": "our DFT code", "energy_above_hull_meV_per_atom": 7, "magnetic_order": "none"}, "notes_on_the_results": {"notes": ["As the Fermi level rises through the gap, the defect's charge goes from +1 to 0, then −1. (+1/0) lies 1.03 eV above the valence-band top and 0.31 eV below the conduction-band bottom. (0/−1) lies 1.16 eV above the valence-band top and 0.19 eV below the conduction-band bottom.", "Counting from the valence-band top, the study from r²SCAN+rVV10's energies, in HSE06's gap of 1.4 eV, has (+1/0) at 0.95 eV; (0/−1) at 1.21 eV. That puts (+1/0) 0.43 eV and (0/−1) 0.16 eV below HSE06's conduction-band bottom. Not all of that study's levels are settled.", "At a charge of +1, it has 3 Mo at 1.88 Å. At a charge of 0, with one unpaired electron and 60% of the atoms' spin on two Mo, it has 3 Mo at 1.91 Å. At a charge of −1, it has 1 S at 1.43 Å.", "The charge 0 is stable by only 0.06 eV, which is within this method's error, so it may not be stable at all.", "The remaining notes are on the crystal's structure and ground state.", "At its size, the gap in r²SCAN+rVV10 is typically 20 to 40% too narrow, by our tests, and can be under half the real one."]}, "run_times": {"this_property": ["Our DFT code, r²SCAN DFPT permittivity and Born charges with their ground state (3 atoms, 338 k-points, further k-points of its own for the field's response): 16 s on 4 vCPUs (AMD EPYC).", "Our DFT code, RPA@r²SCAN dielectric matrix at one q-point with its ground state (3 atoms, 16 k-points, 519 empty bands, 150 eV screening cutoff): 6 s on 4 vCPUs (AMD EPYC).", "Our DFT code, DD-RSH-CAM single point (3 atoms, 432 k-points): 16 s on 16 vCPUs (AMD EPYC).", "Our DFT code, DD-RSH-CAM's screened stand-in single point with band energies (3 atoms, 432 k-points, bands at 3 k-points): 47 s on 16 vCPUs (AMD EPYC).", "Our DFT code, r²SCAN single point, 2 runs (3 atoms): 3 s (196 k-points) and 4 s (722 k-points) on 4 vCPUs (AMD EPYC).", "Our DFT code, r²SCAN single point with band energies, 3 runs (3 atoms): from 4 s (196 k-points, bands at 37 k-points) to 6 s (432 k-points, bands at 4 k-points) on 4 vCPUs (AMD EPYC), summing to 16 s.", "Our DFT code, HSE06 single point with band energies (3 atoms, 432 k-points, bands at 3 k-points): 39 s on 16 vCPUs (AMD EPYC).", "Our DFT code, r²SCAN DFPT Γ-point phonons, permittivity and Born charges with their ground state (3 atoms, 338 k-points, further k-points of its own for the field's response): 28 s on 4 vCPUs (AMD EPYC).", "pydefect, finite-size charge corrections, 14 runs: 2 to 3 s each on 4 vCPUs, summing to 37 s.", "Its runs, timed or not, include those on the perfect crystal, and the semilocal search for the defect's structures."]}}